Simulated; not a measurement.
{"formula": "ScMgAl", "space_group": "P6_3/mmc", "property": "electric field gradients and quadrupole couplings", "method": {"name": "r²SCAN", "program": "dft", "known_error": "In our tests on 74 crystals, 83 quadrupole couplings of various elements lay typically 10% from the measured ones, and within 25% four times in five, though small ones can be far off."}, "notes": ["The gradients are for atoms at rest. Vzz is the tensor's principal value of largest size. A coupling is the size of eQVzz/h, for the isotope's tabulated quadrupole moment Q (Stone, IAEA, INDC(NDS)-0833, 2021)."], "caution": "Some of these results are doubtful; see the notes after them.", "structure": {"cell": {"a": 4.853, "c": 5.902}, "sites": [["Sc", "2c", "1/3", "2/3", 0.25], ["Mg", "2a", 0, 0, 0], ["Al", "2d", "1/3", "2/3", 0.75]], "relaxed_in": "r²SCAN", "starting_structure": "a calculated one from the Alexandria database"}, "values": {"sites": {"Sc": {"Vzz_1e21_V_per_m2": -1.61, "asymmetry": 0.0, "isotope": "45Sc", "quadrupole_coupling_size_MHz": 8.58, "highest_NQR_line_MHz": 1.84}, "Mg": {"Vzz_1e21_V_per_m2": 0.01}, "Al": {"Vzz_1e21_V_per_m2": -0.44, "asymmetry": 0.0, "Vzz_axis": "along c (towards a neighbouring Sc)", "isotope": "27Al", "quadrupole_coupling_size_MHz": 1.57, "highest_NQR_line_MHz": 0.471}}}, "ground_state": {"method": "r²SCAN", "program": "dft", "energy_above_hull_meV_per_atom": 34, "magnetic_order": "none"}, "notes_on_the_results": {"notes": ["By Löwdin's projections, Al's p orbital along the axis of Vzz holds 1.01 electrons, and the two across it 1.04 each on average. These counts move charge from anions to cations, so they compare only between sites with like neighbours, and to about 0.03 electron. In our tests an imbalance of under 0.2 electron followed the gradient poorly.", "At Sc and Mg, a coarser mesh of k-points may change the gradient by up to a quarter, or by 0.04 × 10²¹ V/m² where it is small.", "At Mg the asymmetry comes out as 0.00, and 25Mg's coupling and highest NQR line as 0.065 and 0.02 MHz. Only Vzz is given as a value, and it shows only that the gradient is near zero, since in a metal so small a one may be mostly the k-mesh's noise."]}, "run_times": {"this_property": ["r²SCAN single point with electric field gradients (6 atoms, 4,046 k-points): 5 s on 16 vCPUs (Intel Xeon).", "r²SCAN single point with electric field gradients (6 atoms, 1,859 k-points): 15 s on 4 vCPUs (Intel Xeon).", "r²SCAN single point (6 atoms, 900 k-points): 11 s on 4 vCPUs (Intel Xeon).", "Together these used 3.1 vCPU-minutes."]}}